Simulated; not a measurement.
{"formula": "Y2Fe3Co", "space_group": "R-3m", "property": "optical response and colour of a metal", "method": {"name": "r²SCAN", "program": "dft", "known_error": "In our tests on 21 metals, its reflectance near 633 nm missed the measured one by 4 percentage points in the median, but by 19 to 28 in copper, TiN and AuAl₂, and in an earlier test by 38 in VN."}, "notes": ["The spectrum is that of independent particles, without local fields or spin–orbit coupling. The free electrons' damping isn't calculated, but taken as 0.1 eV. The transitions between bands are smeared by 0.1 eV, and their lifetimes, which would smooth peaks and dips, are left out.", "A reflectance is a flat surface's at normal incidence, and the colour is that of its mirror reflection in daylight. They and ε are means over polarisations. The film is free-standing and has that mean ε, and the sunlight is AM1.5G. The sphere is far smaller than the wavelength, and a value for a range is a mean over photon energy. The dip is the lowest clear local minimum from 390 to 750 nm, and its place is only rough.", "These are the figures of the magnetic order that is given, and can change much with that order. The plasma energy and colour can be far off if the moments are false.", "The lowest plasmon is taken as the first energy at which ε₁ rises through zero with an ε₂ under 2, or under 5 if that zero is sharp. The strongest peak of energy loss can lie far higher. Over 8 eV ε₁ often grazes zero, so the plasmon can be many eV wide, and another zero could have counted. Its energy hasn't been tested against measurement.", "The remaining notes are on the crystal's structure and ground state.", "r²SCAN puts the magnetic metals Cr, Fe and Co too low in energy beside many of their compounds, so one that has been made can seem unstable, most of all where that element is among its competing phases.", "r²SCAN can give a metal moments that are too large, or that the real one lacks, and can choose the wrong order."], "values": {"unscreened_plasma_energy_of_free_electrons_eV": 3.0, "polarisation_of_plasmon_and_onset": "none, as they are those of the mean ε", "lowest_plasmon_eV": 8.32, "interband_onset_eV": null, "reflectance_percent": {"450 nm": 52, "550 nm": 55, "633 nm": 59, "650 nm": 60}, "permittivity_at_633_nm": {"ε1": -4.4, "ε2": 22}, "dip_in_reflectance": {"wavelength_nm": 400, "reflectance_percent": 49}, "interband_ε2": {"0.5 eV": 41, "0.75 eV": 38, "1 eV": 42, "1.25 eV": 43, "1.5 eV": 33, "2 eV": 21, "3 eV": 13, "5 eV": 6.3}, "plasmonic_quality_−ε1/ε2_at_633_nm": 0.2, "colour_CIELAB": {"L*": 79, "a*": 1, "b*": 4, "C*": 4}, "sunlight_absorbed_by_an_opaque_piece_percent": 41, "daylight_through_a_10_nm_film_percent": 23, "width_of_hyperbolic_range_eV": 0.0, "absorption_of_a_small_sphere_in_water_um2_per_um3": {"400 to 700 nm": 16, "700 to 1350 nm": 4.0}, "mean_interband_ε2_from_800_to_2500_nm": 39}, "structure": {"cell": {"a": 5.202, "c": 12.623}, "sites": [["Y", "6c", 0, 0, 0.3745], ["Fe", "9d", 0.5, 0, 0.5], ["Co", "3a", 0, 0, 0]], "relaxed_in": "r²SCAN", "starting_structure": "a calculated one from the Alexandria database"}, "ground_state": {"method": "r²SCAN", "program": "dft", "energy_above_hull_meV_per_atom": 41, "magnetic_order": "ferrimagnetic"}, "notes_on_the_results": {"notes": ["The mean ε₁ first rises through zero at 0.46 eV, but with an ε₂ of 51 that is too damped to count as a plasmon. The lowest zero that is sharp, or has little loss, is the plasmon at 8.32 eV.", "Up to 8 eV, the mean ε₂ of the transitions between bands has a local peak of 46 at 1.1 eV. It is already over 1 at 0.3 eV, the lowest energy that is looked at, so no onset is given. A clear window, in which it stays under 1 just above the plasmon, is looked for only where the plasmon lies under 5 eV.", "At 633 nm, depending on the polarisation, it reflects 58% across c and 62% along c, a contrast of 4 points.", "The absorption of a small sphere of it in water has no strong, clear peak between 0.5 and 5 eV, but rises to 80 μm² per μm³ by 5 eV. The sphere's plasmon needs ε₁ near −3.5 and a small ε₂.", "From 1.42 eV to 1.49 eV, ε₁ is negative for one polarisation and positive for another. But to count as hyperbolic it has to be larger in size than ε₂ in both, and no such range is 0.05 eV wide. Within that stretch it comes nearest at 1.44 eV, where ε is −1.7 + 34i across c and 0.31 + 34i along c."]}, "run_times": {"this_property": ["r²SCAN single point with independent-particle optics (6 atoms, 1,024 k-points, 108 bands, k·p interpolation between the k-points, spin-polarised): 3.1 min on 4 vCPUs (AMD EPYC)."]}}